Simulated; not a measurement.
{"formula": "Ca6Ga2O", "space_group": "P2_1/c", "property": "magnetic moments under pressure", "method": {"name": "r²SCAN, from cells of slightly less and more volume with the shape and atoms relaxed, at 0 K", "program": "dft", "known_error": "In our tests of r²SCAN on three strongly magnetic metals, the net moment's fall with pressure was within 12% of the measured one in two of them, but three times too small in YFe₂, and in 29 crystals whose d ln m/d ln V was 1 or more, another meta-GGA found no magnetic order in half, and typically differed by a factor of two in the rest."}, "notes": ["The remaining notes are on the crystal's structure and ground state.", "r²SCAN can give a metal moments that are too large, or that the real one lacks, and can choose the wrong order."], "caution": "Some of these results are doubtful; see the notes after them.", "structure": {"cell": {"a": 6.897, "b": 7.067, "c": 11.92, "beta": 125.09}, "sites": [["Ca", "4e", 0.1593, 0.0142, 0.2397], ["Ca", "4e", 0.2368, 0.7207, 0.0415], ["Ca", "4e", 0.3228, 0.1986, 0.0422], ["Ga", "4e", 0.2643, 0.0495, 0.7499], ["O", "2a", 0, 0, 0]], "relaxed_in": "r²SCAN", "starting_structure": "a calculated one from the Alexandria database"}, "values": {"log_moment_slope_with_log_volume": null, "hydrostatic_bulk_modulus_GPa": 27.3}, "ground_state": {"method": "r²SCAN", "program": "dft", "energy_above_hull_meV_per_atom": 63, "magnetic_order": "ferromagnetic", "kind_of_order_is_decided_in_this_method": false}, "notes_on_the_results": {"notes": ["With 2% less and more volume (steps of 0.02 in ln V), and the shape and atoms relaxed, in the same magnetic order, the pressure changes by +0.53 and −0.56 GPa, which is a bulk modulus of 27.3 GPa. Each 1% of volume changes a by 0.10%, b by 0.60% and c by 0.21%, and the angles too.", "The integral of the spin density's size, which is 0.23 μB per atom, changes by −7.09% when squeezed and by +1.65% when stretched. Those make no single slope, as where the spin state changes. The squeezed side alone gives a d ln m/d ln V of 3.54 and the stretched side 0.83, and neither counts as a result.", "The remaining notes are on the crystal's structure and ground state.", "The magnetic order is undecided, since a rougher run with opposed spins, which are slight within the atomic spheres, ended near or below parallel spins and wasn't followed up."]}, "run_times": {"this_property": ["r²SCAN relaxation in a fixed cell, 9 runs (18 atoms, 200 k-points, spin-polarised): from 57 s (1 step) to 3.0 min (4 steps) on 16 vCPUs (AMD EPYC), summing to 18 min."]}}